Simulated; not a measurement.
{"formula": "WSe2", "space_group": "P6_3/mmc", "property": "a dopant's or impurity's charge states, levels and formation energy", "of": {"defect": "Hf on W's site"}, "series": ["Guests on W's site in WSe2 (P6_3/mmc)", "Hf on W's site in different crystals"], "results": {"r²SCAN+rVV10": {"method": {"name": "r²SCAN+rVV10 supercell at one k-point, searched from several starting structures in PBEsol, corrected for its size, and set against HSE06's band edges, with the energies of the states that are stable or nearly so from a larger supercell of 114 atoms at four k-points", "program": "VASP 6.6.1 for the supercells and the alignment of the band edges, and our DFT code for the host's permittivities, gap in HSE06 and competing phases, with our own scripts for the search, the relaxations and the size correction", "known_error": "As it's run here, against 33 measured levels of 4d and 5d metals on a site (21 in Si or Ge), this method was 0.18 eV off on average, or 14% of the gap (35% at worst), and mostly too high, where guessing mid-gap is 26% off. Any that it didn't find in the gap (5) count as at its edge. That passed our mark. The tests of the method as it's run here weren't blind: the calculation, and our rules for which values count, were refined after results on those cases had been seen, though nothing was fitted to them. Formation energies were checked only for 8 interstitial 3d metals in Si, and were 0.43 eV (16%) from measured ones on average, and mostly too low.", "formation_energies": "They are VASP's, all raised by 0.06 eV, which is our DFT code's difference from it on single points at a charge of −2, each with its own elements. That is because VASP's PAW files here are lighter."}, "values": {"host_band_gap_in_HSE06_eV": 1.5, "stable_charges": [0, -1, -2], "transition_levels": [{"charges": "0/-1", "above_valence_band_eV": 0.3, "below_conduction_band_eV": 1.2}, {"charges": "-1/-2", "above_valence_band_eV": 0.66, "below_conduction_band_eV": 0.84}], "formation_energy_with_fermi_level_at_valence_band_top_eV": {"+1": 2.02, "0": 1.66, "-1": 1.96, "-2": 2.62}, "formation_energy_with_fermi_level_in_mid_gap_eV": 1.12, "growth_for_these_energies": {"favours_the_defect": "most", "chemical_potentials_from_elements_at_0_K_eV": {"Hf": -2.79, "W": 0.0}, "in_equilibrium_with": ["solid HfSe₂ from the Materials Project"]}, "unpaired_electrons": {"0": null, "-1": 1, "-2": 0}, "capture_of_a_carrier": {"check_of_the_relaxation_energy": {"method": "r²SCAN+rVV10 in VASP, on its own structures, corrected for each cell's size", "in_the_first_supercell_at_one_k_point_eV": 0.02, "in_114_atoms_with_four_k_points_eV": 0.01}, "charge_before": -1, "captures": "electron", "zero_phonon_line_eV": 0.84, "relaxation_energy_eV": 0.02, "mean_phonon_energy_meV": null, "huang_rhys_factor": null, "classical_barrier_to_nonradiative_capture_eV": null, "emission_peak_if_radiative_eV": 0.82, "emission_width_at_300_K_eV": 0.08}}, "bader_charges": {"method": "Bader's partition of r²SCAN+rVV10's density in our DFT code, on VASP's structures and spins, in units of e. They are usually much smaller than formal charges.", "by_the_cell's_charge": {"0": {"guest": 1.83, "atom_that_it_replaces": 1.18, "nearest_neighbours": [{"element": "Se", "count": 6, "mean_charge": -0.71, "in_the_perfect_crystal": -0.59}]}, "−1": {"guest": 1.81, "atom_that_it_replaces": 1.18, "nearest_neighbours": [{"element": "Se", "count": 6, "mean_charge": -0.74, "in_the_perfect_crystal": -0.59}]}, "−2": {"guest": 1.78, "atom_that_it_replaces": 1.18, "nearest_neighbours": [{"element": "Se", "count": 6, "mean_charge": -0.76, "in_the_perfect_crystal": -0.59}]}}}, "second_code": {"method": "Our DFT code repeated the stable states in r²SCAN+rVV10 as single points on VASP's structures and spins, with its own PAW files and its own energies of the elements. It then searched each for a lower electronic state, with the spin free and the atoms held. The structures, the band edges, any change in a larger supercell and any hydrogen-like estimate are taken from the first calculation, so those aren't checked.", "levels_above_valence_band": {"(0/−1)": {"VASP_eV": 0.3, "dft_eV": 0.3, "difference_as_percent_of_the_gap": -0.2}, "(−1/−2)": {"VASP_eV": 0.66, "dft_eV": 0.67, "difference_as_percent_of_the_gap": 0.2}}, "formation_energy_from_the_elements_in_mid_gap": {"VASP_eV": -1.74, "dft_eV": -1.68, "difference_as_percent": 3.7}, "search_by_charge": {"0": "It found no state more than 0.05 eV lower.", "−1": "It found no state more than 0.05 eV lower.", "−2": "It found no state more than 0.05 eV lower."}}, "g0w0": {"method": "Our DFT code ran G₀W₀ from r²SCAN, without spin–orbit coupling, on the host's own cell, with a k-mesh of 5×5×2, and on the defect's closed shells, with the supercell's 54 sites and one k-point. A closed shell's quasiparticle gives the level with the atoms held, and our own code corrects that for the cell's size, taking its charge as a point. It also adds the change that treating the layers as dielectric slabs makes to r²SCAN+rVV10's level in that cell. VASP's energy of the relaxation that follows is added where an electron leaves, and subtracted where one arrives. A level that takes several electrons at once is the mean of its steps. These levels weren't converged in the cell's size or checked against measurements, and a d or f level can depend strongly on the functional from which G₀W₀ starts.", "host's_gap_eV": 1.48, "levels": {"(0/−1)": {"r²SCAN+rVV10's_level_as_percent_of_HSE06's_gap": 20, "G₀W₀'s_level_above_its_valence_band_eV": 0.28, "as_percent_of_its_gap": 19, "steps": [{"from_charge": 0, "to_charge": -1, "G₀W₀'s_level_with_the_atoms_held_eV": 0.25, "r²SCAN+rVV10's_relaxation_energy_eV": 0.01, "change_in_a_larger_supercell_eV": 0.04}]}, "(−1/−2)": {"r²SCAN+rVV10's_level_as_percent_of_HSE06's_gap": 44, "G₀W₀'s_level_above_its_valence_band_eV": 0.67, "as_percent_of_its_gap": 45, "steps": [{"from_charge": -2, "to_charge": -1, "G₀W₀'s_level_with_the_atoms_held_eV": 0.64, "r²SCAN+rVV10's_relaxation_energy_eV": 0.01, "change_in_a_larger_supercell_eV": 0.02}]}}}}, "HSE06": {"method": {"name": "HSE06 supercell at one k-point, with the atoms relaxed from where r²SCAN+rVV10 left them after a search in PBEsol, and corrected for its size, with r²SCAN+rVV10's changes of energy in a larger supercell of 114 atoms at four k-points", "program": "Our DFT code, after the semilocal runs in VASP 6.6.1, with our own scripts for the search, the relaxations and the size correction", "known_error": "As it's run here, against 33 measured levels of 4d and 5d metals on a site (21 in Si or Ge), this method was 0.12 eV off on average, or 10% of the gap (32% at worst), and mostly too high, where guessing mid-gap is 26% off. Any that it didn't find in the gap (6) count as at its edge. That passed our mark. The tests of the method as it's run here weren't blind: the calculation, and our rules for which values count, were refined after results on those cases had been seen, though nothing was fitted to them."}, "values": {"host_band_gap_eV": 1.51, "stable_charges": [0, -1, -2], "transition_levels": [{"charges": "0/-1", "above_valence_band_eV": 0.19, "below_conduction_band_eV": 1.33}, {"charges": "-1/-2", "above_valence_band_eV": 0.58, "below_conduction_band_eV": 0.94}], "capture_of_a_carrier": {"check_of_the_relaxation_energy": {"method": "r²SCAN+rVV10 in VASP, on its own structures, corrected for each cell's size", "in_the_first_supercell_at_one_k_point_eV": 0.02, "in_114_atoms_with_four_k_points_eV": 0.01}, "charge_before": -1, "captures": "electron", "zero_phonon_line_eV": 0.94, "relaxation_energy_eV": 0.02, "mean_phonon_energy_meV": null, "huang_rhys_factor": null, "classical_barrier_to_nonradiative_capture_eV": null, "emission_peak_if_radiative_eV": 0.92, "emission_width_at_300_K_eV": 0.07}}}, "DD-RSH-CAM": {"method": {"name": "DD-RSH-CAM supercell at one k-point, with the atoms relaxed from where r²SCAN+rVV10 left them after a search in PBEsol, and corrected for its size, with r²SCAN+rVV10's changes of energy in a larger supercell of 114 atoms at four k-points", "program": "Our DFT code, after the semilocal runs in VASP 6.6.1, with our own scripts for the search, the relaxations and the size correction", "known_error": "As it's run here, against 31 measured levels of 4d and 5d metals on a site (21 in Si or Ge), this method was 0.17 eV off on average, or 13% of the gap (32% at worst), and mostly too high, where guessing mid-gap is 25% off. Any that it didn't find in the gap (6) count as at its edge. That passed our mark. It gave no value for 2 more. The tests of the method as it's run here weren't blind: the calculation, and our rules for which values count, were refined after results on those cases had been seen, though nothing was fitted to them."}, "values": {"host_band_gap_eV": 1.51, "stable_charges": [0, -1, -2], "transition_levels": [{"charges": "0/-1", "above_valence_band_eV": 0.23, "below_conduction_band_eV": 1.28}, {"charges": "-1/-2", "above_valence_band_eV": 0.61, "below_conduction_band_eV": 0.9}], "capture_of_a_carrier": {"check_of_the_relaxation_energy": {"method": "r²SCAN+rVV10 in VASP, on its own structures, corrected for each cell's size", "in_the_first_supercell_at_one_k_point_eV": 0.02, "in_114_atoms_with_four_k_points_eV": 0.01}, "charge_before": -1, "captures": "electron", "zero_phonon_line_eV": 0.9, "relaxation_energy_eV": 0.02, "mean_phonon_energy_meV": null, "huang_rhys_factor": null, "classical_barrier_to_nonradiative_capture_eV": null, "emission_peak_if_radiative_eV": 0.88, "emission_width_at_300_K_eV": 0.07}}}}, "agreement": "The functionals r²SCAN+rVV10, HSE06 and DD-RSH-CAM agree that this defect can turn negative (an acceptor level), and that it is stable at a charge of 0, −1 and −2. A level counts here however deep it is, and needn't dope the crystal. Of the levels that can be compared, (0/−1) differs most: r²SCAN+rVV10, HSE06 and DD-RSH-CAM put it 20%, 13% and 15% of the way up their gaps, and differ by 7% of the gap. These results aren't independent: the hybrids start from r²SCAN+rVV10's structures and spins, or from each other's, and try no other charge, and r²SCAN+rVV10 takes HSE06's band edges.", "formation_energy_from_the_elements_in_mid_gap": {"about": "The guest comes from its element at 0 K, and any atom that it replaces returns to its own, so no compound limits their chemical potentials. The Fermi level is in the middle of HSE06's gap, and each method has its own lowest charge there. The elements have r²SCAN's structures and magnetic orders in each method, but for weak moments and moves worth under 0.05 eV, and any change that r²SCAN found in a larger supercell is added in each. Unless it's noted otherwise, the r²SCAN and rev-vdW-DF2 values are VASP's, shifted by our DFT code's difference from it on single points in r²SCAN. The HSE06 value comes from the same code and supercells as its levels, with no dispersion forces. The rev-vdW-DF2 value comes from single points in VASP on r²SCAN's structures and spins, at each charge within 0.5 eV of the lowest in r²SCAN. HSE06's and rev-vdW-DF2's formation energies haven't been checked against measurements. HSE06's value rests on elemental Hf and W, and a hybrid is poorly suited to a metal with partly filled d bands.", "r²SCAN+rVV10": {"program": "VASP, shifted towards our DFT code", "charge": -2, "energy_eV": -1.68}, "HSE06": {"program": "our DFT code", "charge": -2, "energy_eV": -1.67, "by_charge_with_fermi_level_at_valence_band_top_eV": {"0": -0.92, "−1": -0.74, "−2": -0.16}}, "rev-vdW-DF2": {"program": "VASP, shifted towards our DFT code", "charge": -2, "energy_eV": -1.37}, "agreement": {"on_the_sign": "they agree", "spread_eV": 0.31, "spread_as_percent_of_the_mean_size": 20}}, "explaining_quantities": {"about": "These are for the first supercell, and the charges that came out stable, except those whose energy is only an estimate. Each functional relaxes from the last one's structure, and stops once it's predicted to gain under 8 meV more (16 in r²SCAN, after its first step), so distances may be a few hundredths of an Å off its own minimum, or still the last one's. One k-point can split bonds that should be equal, by as much as 6% for a soft centre in a narrow gap, and so a splitting of that size doesn't show a real distortion. A guest's move off its site may be false too. Orbitals are Kohn–Sham ones at the supercell's one k-point, which misses the band edges, and count from that functional's own valence-band top with no correction for the cell's charge, so they aren't transition levels. The nearest atoms needn't all be bonded.", "host_band_edges_on_r²SCAN+rVV10's_structure_with_the_mean_potentials_aligned": {"r²SCAN+rVV10": {"valence_band_top_eV": 0.0, "conduction_band_bottom_eV": 1.12}, "HSE06": {"valence_band_top_eV": -0.2, "conduction_band_bottom_eV": 1.3}}, "host_static_permittivity_in_r²SCAN_principal_values": [6.3, 14.6, 14.6], "r²SCAN+rVV10": {"moments_and_shares": "within VASP's atomic spheres", "nearest_atoms_of_the_replaced_atom_Å": {"Se": [2.52, 2.52, 2.53, 2.53, 2.53, 2.53]}, "by_charge": {"0": {"is_settled": false, "no_atom_moved_in_this_functional": true, "nearest_atoms_Å": {"Se": [2.59, 2.59, 2.61, 2.61, 2.61, 2.61]}, "guest_off_its_site_Å": 0.02, "largest_move_of_a_host_atom_Å": 0.09, "the_cell's_moment_μB": 0, "highest_filled_orbital": {"eV": -0.18, "percent_on_the_guest": 6}, "lowest_empty_orbital": {"eV": 0.04, "percent_on_the_guest": 8}}, "-1": {"no_atom_moved_in_this_functional": true, "nearest_atoms_Å": {"Se": [2.59, 2.59, 2.61, 2.61, 2.61, 2.61]}, "guest_off_its_site_Å": 0.01, "largest_move_of_a_host_atom_Å": 0.08, "the_cell's_moment_μB": 1, "moment_on_the_guest_μB": 0.09, "highest_filled_orbital": {"eV": 0.12, "percent_on_the_guest": 9}, "lowest_empty_orbital": {"eV": 0.31, "percent_on_the_guest": 10}}, "-2": {"no_atom_moved_in_this_functional": true, "nearest_atoms_Å": {"Se": [2.59, 2.6, 2.61, 2.61, 2.61, 2.62]}, "guest_off_its_site_Å": 0.01, "largest_move_of_a_host_atom_Å": 0.08, "the_cell's_moment_μB": 0, "highest_filled_orbital": {"eV": 0.47, "percent_on_the_guest": 10}, "lowest_empty_orbital": {"eV": 1.49, "percent_on_the_guest": 0}}}}, "HSE06": {"moments_and_shares": "Hirshfeld's and Voronoi's, in our DFT code", "nearest_atoms_of_the_replaced_atom_Å": {"Se": [2.52, 2.52, 2.52, 2.52, 2.52, 2.52]}, "by_charge": {"0": {"no_atom_moved_in_this_functional": true, "nearest_atoms_Å": {"Se": [2.59, 2.59, 2.6, 2.6, 2.6, 2.6]}, "guest_off_its_site_Å": 0.02, "largest_move_of_a_host_atom_Å": 0.09, "the_cell's_moment_μB": 0, "highest_filled_orbital": {"eV": -0.28, "percent_on_the_guest": 6}, "lowest_empty_orbital": {"eV": 0.25, "percent_on_the_guest": 9}}, "-1": {"no_atom_moved_in_this_functional": true, "nearest_atoms_Å": {"Se": [2.59, 2.59, 2.6, 2.6, 2.61, 2.61]}, "guest_off_its_site_Å": 0.01, "largest_move_of_a_host_atom_Å": 0.08, "the_cell's_moment_μB": 1, "moment_on_the_guest_μB": 0.1, "highest_filled_orbital": {"eV": 0.08, "percent_on_the_guest": 8}, "lowest_empty_orbital": {"eV": 0.61, "percent_on_the_guest": 10}}, "-2": {"no_atom_moved_in_this_functional": true, "nearest_atoms_Å": {"Se": [2.59, 2.59, 2.6, 2.6, 2.61, 2.61]}, "guest_off_its_site_Å": 0.01, "largest_move_of_a_host_atom_Å": 0.08, "the_cell's_moment_μB": 0, "highest_filled_orbital": {"eV": 0.46, "percent_on_the_guest": 9}, "lowest_empty_orbital": {"eV": 1.91, "percent_on_the_guest": 0}}}}, "DD-RSH-CAM": {"moments_and_shares": "Hirshfeld's and Voronoi's, in our DFT code", "nearest_atoms_of_the_replaced_atom_Å": {"Se": [2.52, 2.52, 2.52, 2.52, 2.52, 2.52]}, "by_charge": {"0": {"nearest_atoms_Å": {"Se": [2.6, 2.6, 2.61, 2.61, 2.62, 2.62]}, "guest_off_its_site_Å": 0.01, "largest_move_of_a_host_atom_Å": 0.1, "the_cell's_moment_μB": 0, "highest_filled_orbital": {"eV": -0.24, "percent_on_the_guest": 6}, "lowest_empty_orbital": {"eV": 0.32, "percent_on_the_guest": 9}}, "-1": {"nearest_atoms_Å": {"Se": [2.6, 2.6, 2.61, 2.61, 2.62, 2.62]}, "guest_off_its_site_Å": 0.0, "largest_move_of_a_host_atom_Å": 0.09, "the_cell's_moment_μB": 1, "moment_on_the_guest_μB": 0.1, "highest_filled_orbital": {"eV": 0.09, "percent_on_the_guest": 9}, "lowest_empty_orbital": {"eV": 0.65, "percent_on_the_guest": 10}}, "-2": {"nearest_atoms_Å": {"Se": [2.6, 2.6, 2.61, 2.61, 2.62, 2.62]}, "guest_off_its_site_Å": 0.01, "largest_move_of_a_host_atom_Å": 0.09, "the_cell's_moment_μB": 0, "highest_filled_orbital": {"eV": 0.46, "percent_on_the_guest": 10}, "lowest_empty_orbital": {"eV": 1.91, "percent_on_the_guest": 0}}}}}, "structure": {"host": {"relaxed_in": "r²SCAN+rVV10", "relaxed_by": "our DFT code", "cell": {"a": 3.3, "c": 13.151}, "sites": [["W", "2c", "1/3", "2/3", 0.25], ["Se", "4f", "1/3", "2/3", 0.6234]], "starting_structure": "a measured one from the Crystallography Open Database"}, "defect_in_r²SCAN+rVV10": {"supercell_vectors_Å": [[9.9, 0.0, 0.0], [4.95, 8.574, 0.0], [0.0, 0.0, 13.151]], "the_16_nearest_atoms_from_the_guest_by_charge_Å": {"0, not settled": [["Se", -1.7, -0.98, 1.69], ["Se", -1.7, -0.98, -1.69], ["Se", 0.02, 2.0, -1.68], ["Se", 1.74, -0.99, 1.68], ["Se", 1.74, -0.99, -1.67], ["Se", 0.02, 2.0, 1.68], ["W", -3.31, 0.0, 0.0], ["W", -1.66, -2.88, 0.0], ["W", -1.64, 2.91, 0.0], ["W", 1.67, 2.89, 0.0], ["W", 3.34, 0.0, 0.0], ["W", 1.71, -2.88, 0.0], ["Se", 0.03, -3.79, 1.65], ["Se", 0.03, -3.79, -1.64], ["Se", -3.27, 1.92, 1.65], ["Se", -3.27, 1.92, -1.65]], "-1": [["Se", -1.71, -0.98, 1.69], ["Se", -1.71, -0.98, -1.69], ["Se", 1.73, -0.98, 1.69], ["Se", 1.73, -0.98, -1.69], ["Se", 0.01, 1.99, 1.69], ["Se", 0.01, 2.0, -1.69], ["W", -3.33, 0.0, 0.0], ["W", -1.67, -2.88, 0.0], ["W", 1.69, -2.87, 0.0], ["W", 3.34, 0.0, 0.0], ["W", -1.64, 2.91, 0.0], ["W", 1.66, 2.89, 0.0], ["Se", 0.02, -3.79, -1.65], ["Se", 0.02, -3.79, 1.65], ["Se", -3.28, 1.92, 1.65], ["Se", -3.28, 1.92, -1.65]], "-2": [["Se", -1.7, -0.98, 1.7], ["Se", -1.7, -0.98, -1.7], ["Se", 1.72, -0.97, 1.7], ["Se", 1.72, -0.98, -1.7], ["Se", 0.01, 1.99, 1.7], ["Se", 0.01, 1.99, -1.7], ["W", 1.67, -2.86, 0.0], ["W", -1.64, 2.89, 0.0], ["W", -1.67, -2.87, 0.0], ["W", -3.33, 0.0, 0.0], ["W", 3.34, -0.01, 0.0], ["W", 1.65, 2.9, 0.0], ["Se", 0.01, -3.8, -1.65], ["Se", 0.01, -3.8, 1.65], ["Se", -3.29, 1.92, 1.65], ["Se", -3.29, 1.92, -1.65]]}}}, "notes": {"on all the methods": ["Charges from +2 to −2 were calculated, in a supercell of 54 atoms whose images lie 9.9 Å apart. There, at one mean-value k-point, away from Γ, VASP relaxed 37 defect structures with PBEsol, and then, with r²SCAN+rVV10, the best at each charge that the defect held. A relaxation stops, often at its first step in the second functional, once it is predicted to gain under 4 meV more in the first or 8 meV in the second (16 after its first step), and that gain is counted. One that runs out of steps may have up to 50 meV left. The size correction (after Kumagai and Oba) uses a static permittivity of 6.4 to 14.6 by axis. That correction takes the crystal as uniform, and served for the search's comparisons of sites, structures and spins in PBEsol and r²SCAN+rVV10, and for relaxation energies. For the formation energies and levels it was then replaced, in each functional and supercell, by a like correction for a Gaussian charge in a stack of dielectric slabs, one for each layer, with 0.7 Å of vacuum between them and the same overall permittivities. That includes a dipole across the nearest gap between layers, whose size was matched to the far atoms' potentials. None of the tests against measurements used the slabs. Of the structures in PBEsol, 16 began from random distortions, at charges of +1, 0, −1 and −2. Where PBEsol left other forms near the best there, the lowest few were relaxed in r²SCAN+rVV10 too. That stage found no clearly lower state that is counted.", "An electron that might trap itself beside it wasn't sought.", "Only the nearest neighbours are listed, so longer bonds may be left out.", "Every value leaves out spin–orbit coupling, which in r²SCAN+rVV10 narrows the host's gap by 0.08 eV (7%). It is strong in the 5d shell of Hf, so any level or spin that involves that shell is less sure.", "The host was relaxed with its symmetry kept. On a coarser k-mesh that both codes took, VASP's gap with the supercell's PAW files differs from our DFT code's in HSE06 by +0.019 eV (+1.3%), and in DD-RSH-CAM by +0.040 eV (+2.7%).", "DD-RSH-CAM's share of exact exchange comes from the electronic permittivity in r²SCAN, and wasn't made self-consistent. Fitted to the screening in the random-phase approximation on r²SCAN's bands, its inverse range is 1.36 Å⁻¹.", "The search can still miss a lower structure. In 91 settled defects of a random sample, twelve further random starting structures at each charge that they held lowered the least energy at some Fermi level by over 0.1 eV in 11, in r²SCAN's first supercell. The median of those falls was 0.4 eV (17% of the gap), and the largest 1.9 eV. Counting unstable charges too, 27 of 424 states fell by over 0.1 eV. This record's values include no such further random structures.", "To scale any error here, 0.1 eV is 6.7% of this crystal's gap in HSE06. The tests and other runs of ours that the methods' notes cite mostly used earlier builds of the programs."], "on r²SCAN+rVV10": ["Aligned by the mean electrostatic potential, HSE06's valence-band top lies 0.20 eV below r²SCAN+rVV10's, and its conduction-band bottom 0.18 eV above r²SCAN+rVV10's, whose gap is 1.12 eV with the supercell's settings. Unless it is said below, a deep level stays put while those edges move, so its depth changes by that edge's shift.", "With r²SCAN+rVV10, VASP also relaxed the states that are stable or nearly so in a larger supercell, of 114 atoms whose images lie 14.4 Å apart, and corrected them likewise. That changed their energies by −0.13 eV at 0, −0.08 eV at −1 and −0.06 eV at −2. In that cell they and the perfect crystal were last relaxed with four k-points in place of one, which by itself changed their energies by up to 0.01 eV. The results include those changes, while the structures and the relaxation that follows a capture are the first cell's. Any other charge takes the change of the nearest one that was repeated. Counting from the valence-band top, the first cell alone gave (0/−1) at 0.25 eV; (−1/−2) at 0.64 eV.", "No positive state was found to be stable in the gap (though the crossing (+1/0) lies only 0.36 eV inside the valence band).", "At a charge of 0, it has 6 Se at 2.60 Å, where W had 6 Se at 2.53 Å. At a charge of −1, with one unpaired electron and 78% of the atoms' spin on six W and one Hf, it has 6 Se at 2.60 Å, where W had 6 Se at 2.53 Å. At a charge of −2, it has 6 Se at 2.61 Å, where W had 6 Se at 2.53 Å.", "At a charge of −1 the defect can capture an electron from the conduction-band bottom, which frees 0.84 eV. The atoms then move, by 0.6 amu^½ Å in mass-weighted distance, and give 0.02 eV to phonons, so the emission peaks at 0.82 eV. They relax too little within the cell for the phonons' energy to be told from noise, but by a classical estimate the band is 0.08 eV wide at half its height at 300 K. As it came, that energy is 25 meV, for a Huang–Rhys factor of 0.9, which is only for information. The two states' parabolas cross 7.0 eV up, which is the classical barrier to capture without light. Any error in HSE06's gap passes into these energies. This isn't the light of a transition within Hf's own d or f shells, which wasn't calculated. With so little relaxation the barrier can't be told from noise either. In our tests of an earlier version of this method in GaN, emission peaks were 0.15 to 0.9 eV too low, or 4 to 26% of its gap.", "Each layer's mean position in its plane was held, since in a supercell one defect can make whole layers slide, as it couldn't in a large crystal. Where Hf has a partly filled d or f shell, its levels are less sure, since r²SCAN misplaces such a shell. The spin isn't settled, since in the first supercell, with two unpaired electrons the charge of 0 lies only about 0.05 eV higher than with none. No sure result came of the search for a distortion that traps a hole at a charge of 0, so a lower state at a charge of +1 may have been missed.", "With the Fermi level at the valence-band top, the formation energy is 3.03 eV at a charge of +2. By these runs that charge is never stable, and in a larger cell the defect may not keep it.", "With the Fermi level less than 0.19 eV below the conduction-band bottom its energy is below zero, so it would form until it had pushed the Fermi level back.", "At a charge of +1, where it isn't stable, the last carriers may be the band's own, which only so small a cell holds near the defect.", "The chemical potentials rest on energies at 0 K in r²SCAN+rVV10, by our DFT code, of the elements, the host and any competing phases, each relaxed within its symmetry and searched for lower magnetic states in small cells. Those phases were picked from lists of known and predicted crystals by earlier calculations and learned potentials' estimates, so one may have been missed. Unmeasured cells that seem to be only the host with a little of the guest weren't counted.", "The formation energy depends only on the difference between the two chemical potentials, and other pairs may give the same."], "on HSE06": ["Our DFT code then relaxed the perfect cell and six of the defect's structures in HSE06, on the same lattice but without dispersion forces. The perfect cell's atoms moved by up to 0.01 Å, which gained 0.03 eV, and the defect's structures were given the same moves beforehand. The valence-band top and the gap of 1.51 eV are HSE06's by our DFT code for the crystal's own cell, whose atoms were relaxed likewise, but on a k-mesh and with its symmetry kept. That widened the gap by 0.01 eV.", "At each structure's end our DFT code searched for a lower electronic state, with the net spin free. The atoms were held in that search, so it can miss a state that is lower only once they have moved. At a charge of +2 it found a state 0.03 eV lower, with a net moment of 0.0 μB, which isn't counted, since a carrier is in a band or a wide orbital there, which gains too much by exchange with itself in so small a cell. At a charge of 0 that search didn't finish.", "With r²SCAN+rVV10, VASP also relaxed the states that are stable or nearly so in a larger supercell, of 114 atoms whose images lie 14.4 Å apart, and corrected them likewise. That changed their energies by −0.13 eV at 0, −0.08 eV at −1 and −0.06 eV at −2. In that cell they and the perfect crystal were last relaxed with four k-points in place of one, which by itself changed their energies by up to 0.01 eV. HSE06 wasn't run in that cell, and its energies at those charges are given the same changes. Any other charge takes the change of the nearest one that was repeated.", "As the Fermi level rises through the gap, the defect's charge goes from 0 to −1, then −2. (0/−1) lies 0.19 eV above the valence-band top and 1.33 eV below the conduction-band bottom. (−1/−2) lies 0.58 eV above the valence-band top and 0.94 eV below the conduction-band bottom. No positive state was found to be stable in the gap (though the crossing (+1/0) lies only 0.22 eV inside the valence band).", "Counting from the valence-band top, the study from r²SCAN+rVV10's energies, in HSE06's gap of 1.50 eV on r²SCAN's structure, has (0/−1) at 0.30 eV; (−1/−2) at 0.66 eV.", "At a charge of 0, it has 6 Se at 2.60 Å, where W had 6 Se at 2.52 Å. At a charge of −1, with one unpaired electron and 68% of the atoms' spin on six W and one Hf, it has 6 Se at 2.60 Å, where W had 6 Se at 2.52 Å. At a charge of −2, it has 6 Se at 2.60 Å, where W had 6 Se at 2.52 Å.", "The defect's own relaxation in HSE06 gained 0.01 eV at +2, 0.01 eV at +1, 0.00 eV at 0, 0.00 eV at −1 and 0.00 eV at −2.", "At a charge of −1 the defect can capture an electron from the conduction-band bottom, which frees 0.94 eV. The atoms then move, by 0.6 amu^½ Å in mass-weighted distance, and give 0.02 eV to phonons, so the emission peaks at 0.92 eV. They relax too little within the cell for the phonons' energy to be told from noise, but by a classical estimate the band is 0.07 eV wide at half its height at 300 K. As it came, that energy is 25 meV, for a Huang–Rhys factor of 0.7, which is only for information. The two states' parabolas cross 11.5 eV up, which is the classical barrier to capture without light. Any error in HSE06's gap passes into these energies. This isn't the light of a transition within Hf's own d or f shells, which wasn't calculated. With so little relaxation the barrier can't be told from noise either. This hybrid's light, as it's calculated here, wasn't checked against measurement.", "Each layer's mean position in its plane was held, since in a supercell one defect can make whole layers slide, as it couldn't in a large crystal. Where Hf has a partly filled d or f shell, its levels are less sure, since its starting structures and spins come from semilocal functionals, and a hybrid too can misplace such a shell. No sure result came of the search for a distortion that traps a hole at a charge of 0, so a lower state at a charge of +1 may have been missed."], "on DD-RSH-CAM": ["Our DFT code then relaxed the perfect cell and six of the defect's structures in DD-RSH-CAM, on the same lattice but without dispersion forces. The perfect cell's atoms moved by up to 0.01 Å, which gained 0.02 eV, and the defect's structures were given the same moves beforehand. The valence-band top and the gap of 1.51 eV are DD-RSH-CAM's by our DFT code for the crystal's own cell, whose atoms were relaxed likewise, but on a k-mesh and with its symmetry kept. That widened the gap by 0.01 eV. DD-RSH-CAM's share of exact exchange falls from 100% at short range to 8% at long range, which is the inverse of the crystal's electronic permittivity, and is half way between at 0.4 Å. Where a band edge is made of d levels whose shell isn't full, DD-RSH-CAM's gap can be far too wide: by 1 to 3 eV in the monoxides from MnO to NiO (Liu et al., 2020, J. Phys.: Condens. Matter 32, 015502). In our tests it is 0.7 eV too wide in TiO₂, whose shell is empty, and in LiCoO₂, whose cobalt has no moment, it is 6.5 eV where HSE06 gives 4.2.", "At each structure's end our DFT code searched for a lower electronic state, with the net spin free. The atoms were held in that search, so it can miss a state that is lower only once they have moved. For the states that count it found none more than 0.03 eV lower.", "With r²SCAN+rVV10, VASP also relaxed the states that are stable or nearly so in a larger supercell, of 114 atoms whose images lie 14.4 Å apart, and corrected them likewise. That changed their energies by −0.13 eV at 0, −0.08 eV at −1 and −0.06 eV at −2. In that cell they and the perfect crystal were last relaxed with four k-points in place of one, which by itself changed their energies by up to 0.01 eV. DD-RSH-CAM wasn't run in that cell, and its energies at those charges are given the same changes. Any other charge takes the change of the nearest one that was repeated.", "As the Fermi level rises through the gap, the defect's charge goes from 0 to −1, then −2. (0/−1) lies 0.23 eV above the valence-band top and 1.28 eV below the conduction-band bottom. (−1/−2) lies 0.61 eV above the valence-band top and 0.90 eV below the conduction-band bottom. No positive state was found to be stable in the gap (though the crossing (+1/0) lies only 0.18 eV inside the valence band).", "Counting from the valence-band top, the study from r²SCAN+rVV10's energies, in HSE06's gap of 1.5 eV, has (0/−1) at 0.30 eV; (−1/−2) at 0.66 eV. That puts (0/−1) 1.20 eV and (−1/−2) 0.84 eV below HSE06's conduction-band bottom.", "At a charge of 0, it has 6 Se at 2.61 Å, where W had 6 Se at 2.52 Å. At a charge of −1, with one unpaired electron and 63% of the atoms' spin on five W and one Hf, it has 6 Se at 2.61 Å, where W had 6 Se at 2.52 Å. At a charge of −2, it has 6 Se at 2.61 Å, where W had 6 Se at 2.52 Å.", "The defect's own relaxation in DD-RSH-CAM gained 0.01 eV at +2, 0.01 eV at +1, 0.01 eV at 0, 0.01 eV at −1 and 0.01 eV at −2.", "At a charge of −1 the defect can capture an electron from the conduction-band bottom, which frees 0.90 eV. The atoms then move, by 0.7 amu^½ Å in mass-weighted distance, and give 0.02 eV to phonons, so the emission peaks at 0.88 eV. They relax too little within the cell for the phonons' energy to be told from noise, but by a classical estimate the band is 0.07 eV wide at half its height at 300 K. As it came, that energy is 20 meV, for a Huang–Rhys factor of 0.9, which is only for information. The two states' parabolas cross 10.5 eV up, which is the classical barrier to capture without light. Any error in DD-RSH-CAM's gap passes into these energies. This isn't the light of a transition within Hf's own d or f shells, which wasn't calculated. With so little relaxation the barrier can't be told from noise either. This hybrid's light, as it's calculated here, wasn't checked against measurement.", "Each layer's mean position in its plane was held, since in a supercell one defect can make whole layers slide, as it couldn't in a large crystal. Where Hf has a partly filled d or f shell, its levels are less sure, since its starting structures and spins come from semilocal functionals, and a hybrid too can misplace such a shell. No sure result came of the search for a distortion that traps a hole at a charge of 0, so a lower state at a charge of +1 may have been missed."]}, "run_times": ["HSE06 single point, with a search for lower states, in our DFT code, 2 runs (54 atoms): 173 to 301 s each on 8 vCPUs (AMD EPYC, Intel Xeon).", "HSE06 relaxation, with a search for lower states, in our DFT code, 7 runs (54 atoms): 198 to 3,119 s each on 8 vCPUs (AMD EPYC, Intel Xeon).", "HSE06 band edges of the host in our DFT code (6 atoms): 7 s on 16 vCPUs (AMD EPYC).", "HSE06 relaxation of the host's own cell in our DFT code (6 atoms): 26 s on 8 vCPUs (Intel Xeon).", "HSE06 band edges of the host in our DFT code (6 atoms): 41 s on 8 vCPUs (Intel Xeon).", "DD-RSH-CAM single point, with a search for lower states, in our DFT code (54 atoms): 548 s on 8 vCPUs (AMD EPYC).", "DD-RSH-CAM relaxation, with a search for lower states, in our DFT code, 7 runs (54 atoms): 205 to 3,596 s each on 8 vCPUs (AMD EPYC, Intel Xeon).", "DD-RSH-CAM band edges of the host in our DFT code (6 atoms): 7 s on 16 vCPUs (AMD EPYC).", "DD-RSH-CAM relaxation of the host's own cell in our DFT code (6 atoms): 17 s on 8 vCPUs (Intel Xeon).", "DD-RSH-CAM band edges of the host in our DFT code (6 atoms): 17 s on 8 vCPUs (AMD EPYC).", "DD-RSH-CAM single point, with a search for lower states, in our DFT code (54 atoms): 13 s on one H100.", "HSE06 single point of a reference in our DFT code, 2 runs (1 to 2 atoms): 14 to 46 s each on 8 vCPUs (AMD EPYC, Intel Xeon).", "r²SCAN+rVV10 single point, with a search for lower states, in our DFT code, 4 runs (54 atoms): 144 to 586 s each on 8 vCPUs (AMD EPYC, Intel Xeon).", "r²SCAN+rVV10 single point of a reference in our DFT code, 2 runs (1 to 2 atoms): 3 to 7 s each on 8 vCPUs (AMD EPYC).", "G₀W₀ of the host in our DFT code (6 atoms): 12 s on 16 vCPUs (AMD EPYC).", "G₀W₀ of a doped supercell in our DFT code, 2 runs (54 atoms): 91 to 189 s each on 16 vCPUs (AMD EPYC)."]}